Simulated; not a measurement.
{"formula": "Y8IrGa2", "space_group": "C2/m", "property": "plasma frequency and Fermi velocity", "method": {"name": "r²SCAN", "program": "The DFT code and BoltzTraP2 26.3.1", "known_error": "In our tests on 28 metals, its plasma frequencies missed the measured ones by 13% in the median and were mostly too high, most of all in the magnets Fe and FeSn, at 1.7 and 2.6 times the measured."}, "notes": ["BoltzTraP2 interpolated the bands from 1504 irreducible k-points. The sums over the Fermi surface are at 300 K, without spin–orbit coupling. The plasma frequency is Drude's, unscreened. All electrons are taken to have one mean free path λ, which isn't calculated. Correlations that make electrons heavier are left out."], "structure": {"cell": {"a": 18.785, "b": 4.933, "c": 6.58, "beta": 104.09}, "sites": [["Y", "4i", 0.0878, 0, 0.4473], ["Y", "4i", 0.1539, 0, 0.9844], ["Y", "4i", 0.2882, 0, 0.6714], ["Y", "4i", 0.4728, 0, 0.2082], ["Ir", "2a", 0, 0, 0], ["Ga", "4i", 0.3158, 0, 0.2465]], "relaxed_in": "r²SCAN", "starting_structure": "a calculated one from the Alexandria database"}, "values": {"plasma_frequency_eV": 1.72, "rms_fermi_velocity_1e5_m_per_s": 2.21, "resistivity_times_mean_free_path_1e-16_ohm_m2": 39.4, "lowest_plasma_frequency_eV": 1.6, "highest_plasma_frequency_eV": 1.89, "resistivity_times_mean_free_path_along_best_axis_1e-16_ohm_m2": 34.6, "resistivity_times_mean_free_path_along_worst_axis_1e-16_ohm_m2": 49.3}, "ground_state": {"method": "r²SCAN", "program": "dft", "energy_above_hull_meV_per_atom": 73, "magnetic_order": "none"}, "notes_on_the_results": {"notes": ["The plasma frequency is 1.89 eV at 18° from [101], 1.66 along b and 1.60 at 24° from c, with a root mean square of 1.72. On their own k-mesh, these sums have 0.62 states per eV and atom at the Fermi level.", "The resistivity times λ is 34.6 × 10⁻¹⁶ Ω m² at 34° from [101], 37.1 along b and 49.3 at 18° from [10−1], with a harmonic mean of 39.4."]}, "run_times": {"this_property": ["r²SCAN single point with band energies, 7 runs (11 atoms, 196 k-points): from 14 s (bands at 80 k-points) to 55 s (bands at 1,504 k-points) on 16 vCPUs (AMD EPYC), summing to 3.1 min.", "BoltzTraP2, band interpolation and Boltzmann transport, 4 runs (11 atoms, 7 bands): from 4 s (80 irreducible k-points) to 9 s (1,504 irreducible k-points) on 4 vCPUs (AMD EPYC), summing to 21 s.", "Together these used 51 vCPU-minutes."]}}